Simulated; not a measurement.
{"formula": "Mg2Sn", "space_group": "Fm-3m", "property": "relaxed structure and ground state", "method": {"name": "rev-vdW-DF2", "program": "VASP 6.6.1", "in_general": "The crystal is relaxed with density functional theory in VASP, a plane-wave PAW code, using rev-vdW-DF2, a nonlocal van der Waals functional, with spin. DFT starts from a learned potential's guess (PET-MAD or PET-OMat) where that lies near the starting structure, and from the starting structure too where the guess goes far. A few collinear magnetic orders are tried wherever a moment survives, and the relaxation keeps the starting symmetry unless such an order lowers it. All this is at 0 K, for perfectly ordered crystals, without zero-point energy, spin–orbit coupling or a Hubbard U. VASP gives the energies, forces and stresses, and our own optimiser moves the atoms and the cell, with the stress corrected for the finite cutoff."}, "values": {"volume_Å3_per_atom": 25.95, "density_g_per_cm3": 3.57, "formation_energy_eV_per_atom": -0.228, "band_gap_eV": 0.0, "magnetic_order": "none"}, "structure": {"cell": {"a": 6.778}, "sites": [["Mg", "8c", 0.25, 0.25, 0.25], ["Sn", "4a", 0, 0, 0]], "relaxed_in": "rev-vdW-DF2", "starting_structure": "a measured one from the Crystallography Open Database", "before_relaxation": {"space_group": "Fm-3m", "cell": {"a": 6.759}, "sites": [["Mg", "8c", 0.25, 0.25, 0.25], ["Sn", "4a", 0, 0, 0]]}}, "measured": ["Measured at an unlisted temperature: a = 6.759 Å (Brauer and Tiesler, Zeitschrift für anorganische und allgemeine Chemie 262, 319, 1950; COD 1537878). The relaxed volume is 0.8% larger."], "notes_on_the_results": {"notes": ["Relaxed Mg₂Sn: space group Fm-3m, 3 atoms in the primitive cell, 25.95 Å³ per atom, 3.57 g/cm³", "Neighbours: Mg has 4 Sn at 2.94 Å and 6 Mg at 3.39 Å. Sn has 8 Mg at 2.94 Å [cube].", "Formation energy: −0.228 eV per atom, from hcp Mg (space group P6_3/mmc) and grey Sn (space group Fd-3m).", "Magnetism: no moments survive from a start with parallel spins.", "Band gap (rev-vdW-DF2): none, as the valence and conduction bands overlap, by at least 0.15 eV. The density of states at the Fermi level, averaged over about 0.1 eV, is 0.07 per eV per atom."]}, "run_times": {"this_calculation": ["VASP, rev-vdW-DF2 single point (3 atoms, 4×4×4 k-mesh, spin-polarised, light settings): 19 s on 16 vCPUs (Intel Xeon).", "The learned potential PET-OMat, finite-difference Hessian to precondition DFT's relaxation, 2 runs (3 atoms): 8 to 9 s each on 4 vCPUs (AMD EPYC).", "VASP, rev-vdW-DF2 relaxation, 2 runs (3 atoms, 3 steps): 42 s (7×7×7 k-mesh) and 76 s (11×11×11 k-mesh) on 16 vCPUs.", "VASP, rev-vdW-DF2 single point with band energies (3 atoms, 8×8×8 k-mesh, bands at 259 k-points): 59 s on 16 vCPUs (Intel Xeon).", "Together these used 53 vCPU-minutes."]}}